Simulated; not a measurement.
{"series": "Ions by the loss of Cl from CClBrX, in the gas", "what_changes": "the ligand X", "about": "These values are gathered from the members' own records, and the series may have further members that aren't given here. A pair of members is compared in the methods that have both. The methods disagree on it if two put it in opposite orders, each by more than any stated margin, and it's otherwise too close to tell if one is within that margin. Signs are counted likewise. A percentage is null where the mean size is within the margin. Agreement between methods doesn't show that they're right.", "quantities": [{"quantity": "the threshold at 0 K of dissociative attachment, with the electron on what is lost, in eV", "methods_and_checks": ["A threshold is the least energy that an electron has to bring for the parts at rest, with no barrier or resonance calculated, and a negative one means that the step gives out energy. Single points in PySCF, in a triple-zeta basis with diffuse functions (quadruple zeta for CCSD(T)), on ωB97X-D3(BJ) structures, with a shared spin–orbit shift and, unless the value is vertical, zero-point energy. A member may never have been made. Each ion has the lowest form that any start reached. Other isomers weren't searched for, and may lie lower. Thresholds of attachment aren't checked against measurements."], "members": [{"member": "e⁻ + CHClBr → CHBr + Cl⁻ (X = H)", "note": "The methods disagree on the spin of CHBr: the triplet is lower in PBE0-D3(BJ), by up to 0.05 eV. The relaxed CHBr is taken as the singlet in every method. In the reference determinant of CCSD(T), CHBr is a mixture of spins (⟨S²⟩ is 0.43, against 0.00 for a pure singlet), which makes CCSD(T) less sure.", "ωB97M-V": 0.07, "PBE0-D3(BJ)": 0.42, "r²SCAN-D4": 0.23, "B2GP-PLYP-D3(BJ)": 0.17, "CCSD(T)": 0.06}, {"member": "e⁻ + CFClBr → CFBr + Cl⁻ (X = F)", "ωB97M-V": -1.04, "PBE0-D3(BJ)": -0.68, "r²SCAN-D4": -0.74, "B2GP-PLYP-D3(BJ)": -0.9, "CCSD(T)": -1.04}, {"member": "e⁻ + CClBrI → CBrI + Cl⁻ (X = I)", "ωB97M-V": -0.5, "PBE0-D3(BJ)": -0.28, "r²SCAN-D4": -0.41, "B2GP-PLYP-D3(BJ)": -0.45, "CCSD(T)": -0.6}], "agreement": {"margin": 0.05, "all methods": {"on_each_member's_sign": {"agree": 3, "disagree": 0}, "on_each_pair's_order": {"agree": 3, "disagree": 0}}, "PBE0-D3(BJ) against ωB97M-V": {"on_each_member's_sign": {"agree": 3, "disagree": 0}, "on_each_pair's_order": {"agree": 3, "disagree": 0}, "mean_difference": 0.31, "mean_absolute_difference_as_percent_of_the_mean_size": 57.8, "mean_absolute_difference_in_changes_between_members_as_percent_of_their_mean_size": 12.6}, "r²SCAN-D4 against ωB97M-V": {"on_each_member's_sign": {"agree": 3, "disagree": 0}, "on_each_pair's_order": {"agree": 3, "disagree": 0}, "mean_difference": 0.183, "mean_absolute_difference_as_percent_of_the_mean_size": 34.2, "mean_absolute_difference_in_changes_between_members_as_percent_of_their_mean_size": 18.9}, "B2GP-PLYP-D3(BJ) against ωB97M-V": {"on_each_member's_sign": {"agree": 3, "disagree": 0}, "on_each_pair's_order": {"agree": 3, "disagree": 0}, "mean_difference": 0.0967, "mean_absolute_difference_as_percent_of_the_mean_size": 18.0, "mean_absolute_difference_in_changes_between_members_as_percent_of_their_mean_size": 8.1}, "CCSD(T) against ωB97M-V": {"on_each_member's_sign": {"agree": 3, "disagree": 0}, "on_each_pair's_order": {"agree": 3, "disagree": 0}, "mean_difference": -0.0367, "mean_absolute_difference_as_percent_of_the_mean_size": 6.8, "mean_absolute_difference_in_changes_between_members_as_percent_of_their_mean_size": 9.0}}}, {"quantity": "the threshold at 0 K of dissociative ionisation, in eV", "methods_and_checks": ["A threshold is the least energy that an electron has to bring for the parts at rest, with no barrier or resonance calculated, and a negative one means that the step gives out energy. Single points in PySCF, in a triple-zeta basis with diffuse functions (quadruple zeta for CCSD(T)), on ωB97X-D3(BJ) structures, with a shared spin–orbit shift and, unless the value is vertical, zero-point energy. A member may never have been made. Each ion has the lowest form that any start reached. Other isomers weren't searched for, and may lie lower. The check that follows covers only the members that are marked as within it. On 16 measured thresholds of dissociative ionisation (of halomethanes, three hydrides and three carbonyls), ωB97M-V is off by a mean of 0.25 eV (2.1%), which passes the limit of 3% that was set beforehand, as do its trends."], "members": [{"member": "e⁻ + CHClBr → CHBr⁺ + Cl + 2 e⁻ (X = H)", "ωB97M-V": 12.64, "PBE0-D3(BJ)": 12.77, "r²SCAN-D4": 12.73, "B2GP-PLYP-D3(BJ)": 12.52, "CCSD(T)": 12.53}, {"member": "e⁻ + CFClBr → CFBr⁺ + Cl + 2 e⁻ (X = F)", "ωB97M-V": 12.4, "PBE0-D3(BJ)": 12.48, "r²SCAN-D4": 12.42, "B2GP-PLYP-D3(BJ)": 12.31, "CCSD(T)": 12.36}, {"member": "e⁻ + CClBrI → CBrI⁺ + Cl + 2 e⁻ (X = I)", "ωB97M-V": 11.55, "PBE0-D3(BJ)": 11.53, "r²SCAN-D4": 11.41, "B2GP-PLYP-D3(BJ)": 11.36, "CCSD(T)": 11.39}], "agreement": {"margin": 0.05, "all methods": {"on_each_member's_sign": {"agree": 3, "disagree": 0}, "on_each_pair's_order": {"agree": 3, "disagree": 0}}, "PBE0-D3(BJ) against ωB97M-V": {"on_each_member's_sign": {"agree": 3, "disagree": 0}, "on_each_pair's_order": {"agree": 3, "disagree": 0}, "mean_difference": 0.0633, "mean_absolute_difference_as_percent_of_the_mean_size": 0.6, "mean_absolute_difference_in_changes_between_members_as_percent_of_their_mean_size": 13.8}, "r²SCAN-D4 against ωB97M-V": {"on_each_member's_sign": {"agree": 3, "disagree": 0}, "on_each_pair's_order": {"agree": 3, "disagree": 0}, "mean_difference": -0.01, "mean_absolute_difference_as_percent_of_the_mean_size": 0.7, "mean_absolute_difference_in_changes_between_members_as_percent_of_their_mean_size": 21.1}, "B2GP-PLYP-D3(BJ) against ωB97M-V": {"on_each_member's_sign": {"agree": 3, "disagree": 0}, "on_each_pair's_order": {"agree": 3, "disagree": 0}, "mean_difference": -0.133, "mean_absolute_difference_as_percent_of_the_mean_size": 1.1, "mean_absolute_difference_in_changes_between_members_as_percent_of_their_mean_size": 9.2}, "CCSD(T) against ωB97M-V": {"on_each_member's_sign": {"agree": 3, "disagree": 0}, "on_each_pair's_order": {"agree": 3, "disagree": 0}, "mean_difference": -0.103, "mean_absolute_difference_as_percent_of_the_mean_size": 0.8, "mean_absolute_difference_in_changes_between_members_as_percent_of_their_mean_size": 11.0}}}, {"quantity": "the threshold at 0 K of dissociative attachment, with the electron on what remains, in eV", "methods_and_checks": ["A threshold is the least energy that an electron has to bring for the parts at rest, with no barrier or resonance calculated, and a negative one means that the step gives out energy. Single points in PySCF, in a triple-zeta basis with diffuse functions (quadruple zeta for CCSD(T)), on ωB97X-D3(BJ) structures, with a shared spin–orbit shift and, unless the value is vertical, zero-point energy. A member may never have been made. Each ion has the lowest form that any start reached. Other isomers weren't searched for, and may lie lower. Thresholds of attachment aren't checked against measurements."], "members": [{"member": "e⁻ + CHClBr → CHBr⁻ + Cl (X = H)", "ωB97M-V": 2.23, "PBE0-D3(BJ)": 2.35, "r²SCAN-D4": 2.27, "B2GP-PLYP-D3(BJ)": 2.2, "CCSD(T)": 2.11}, {"member": "e⁻ + CFClBr → CFBr⁻ + Cl (X = F)", "ωB97M-V": 1.29, "PBE0-D3(BJ)": 1.44, "r²SCAN-D4": 1.34, "B2GP-PLYP-D3(BJ)": 1.26, "CCSD(T)": 1.22}, {"member": "e⁻ + CClBrI → CBrI⁻ + Cl (X = I)", "ωB97M-V": 1.02, "PBE0-D3(BJ)": 1.06, "r²SCAN-D4": 0.92, "B2GP-PLYP-D3(BJ)": 0.96, "CCSD(T)": 0.86}], "agreement": {"margin": 0.05, "all methods": {"on_each_member's_sign": {"agree": 3, "disagree": 0}, "on_each_pair's_order": {"agree": 3, "disagree": 0}}, "PBE0-D3(BJ) against ωB97M-V": {"on_each_member's_sign": {"agree": 3, "disagree": 0}, "on_each_pair's_order": {"agree": 3, "disagree": 0}, "mean_difference": 0.103, "mean_absolute_difference_as_percent_of_the_mean_size": 6.8, "mean_absolute_difference_in_changes_between_members_as_percent_of_their_mean_size": 9.1}, "r²SCAN-D4 against ωB97M-V": {"on_each_member's_sign": {"agree": 3, "disagree": 0}, "on_each_pair's_order": {"agree": 3, "disagree": 0}, "mean_difference": -0.00333, "mean_absolute_difference_as_percent_of_the_mean_size": 4.2, "mean_absolute_difference_in_changes_between_members_as_percent_of_their_mean_size": 12.4}, "B2GP-PLYP-D3(BJ) against ωB97M-V": {"on_each_member's_sign": {"agree": 3, "disagree": 0}, "on_each_pair's_order": {"agree": 3, "disagree": 0}, "mean_difference": -0.04, "mean_absolute_difference_as_percent_of_the_mean_size": 2.6, "mean_absolute_difference_in_changes_between_members_as_percent_of_their_mean_size": 2.5}, "CCSD(T) against ωB97M-V": {"on_each_member's_sign": {"agree": 3, "disagree": 0}, "on_each_pair's_order": {"agree": 3, "disagree": 0}, "mean_difference": -0.117, "mean_absolute_difference_as_percent_of_the_mean_size": 7.7, "mean_absolute_difference_in_changes_between_members_as_percent_of_their_mean_size": 7.4}}}]}